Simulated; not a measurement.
{"fragment": "SiH3Cl", "formula": "SiH3Cl", "covered_by": "(EtCp)*, 5 in the cell, or 3.3 a nm²", "abbreviations": {"EtCp": "ethylcyclopentadienyl, C7H9"}, "face": "NiSi₂(111)", "about": "Part of a network of reactions for the thermal atomic layer deposition of NiSi2 on itself. The slab was cut from the crystal at rev-vdW-DF2's lattice (a = 5.437 Å), and is 10.9 Å thick, with its lowest 50% of atoms held and Si outermost. In rev-vdW-DF2 it had the lowest surface energy of 18 endings of 9 low-index faces that aren't polar, each in its smallest cell, at chemical potentials midway between those of the film's equilibria with its two neighbouring solids. In rev-vdW-DF2's tests of this slab with Cl, CO and an adatom, a finer k-mesh than the energies' moved an energy of adsorption by up to 0.02 eV (2.5%), a wider cell (where the site was the same) by 0.009 eV (1.1%), and more held layers by 0.01 eV (1.2%), where the percentages are of those energies' mean size.", "method": "Plane-wave PAW DFT in our DFT code. rev-vdW-DF2 made the structures and vibrations, from starts that learned potentials proposed, and r²SCAN+rVV10, optB88-vdW and RPBE are single points on those structures. optB88-vdW is close kin to rev-vdW-DF2, so their agreement shows little. RPBE has no dispersion, so it binds large fragments too weakly, to the slab and to each other. A star marks what is adsorbed. Energies are electronic, with no zero-point energy unless they say so. PET-MAD ran with D3 dispersion. The slab is Ni48Si96, with its lowest 72 atoms held, in a cell of 1.54 nm² by 32.5 Å, with a dipole correction. Its k-mesh is 2×2 shifted for structures and 2×2 shifted for energies, which are extrapolated from a Gaussian smearing of 0.2 eV. Each energy had a search for lower electronic states. rev-vdW-DF2's also tested for a magnet, and the other methods have spin only where it found one. In a bond or a structure the slab's atoms are marked (s) and the layer's (l), and z is from the slab's highest atom under the layer alone. Atoms count as bonded within 1.22 times the sum of their covalent radii plus 0.1 Å, and hollows of different stacking aren't told apart. Wavenumbers are with the slab held still, so by the reduced mass the stretch of a bond to one of its atoms is too low, by up to about half where that atom is much the lighter. The layer is held still too, so the stretch of a heavy atom's bond to one of its light atoms can be several times too low. The layer's copies are spectators, and whatever the equation names is added to them. Every structure has that same count, which stay whole on the slab but are arranged anew, and its energy is taken against the layer alone, as its own search arranged it, which needn't be the lowest way. What is added can squeeze the spectators into the rest of a small cell, which can cost more than on a wide face at this coverage. Only a metal atom that is added, bare or in a complex, may bond to spectators, and not if one of its ligands is their like. Any other bond to one counts as another species, and so as another step. Whether such a layer would form, or last at a process's temperature, isn't tested here.", "the_layer_alone_in_rev-vdW-DF2": {"copies_by_their_bonds": {"C to 1 Si (×3)": 2, "C to 1 Si": 2, "C to 1 Ni; C to 1 Si (×2)": 1}}, "known_errors": ["Against 9 binding energies of H, O and small molecules on Ru, Rh and Ir, derived from measurements, the mean absolute error was 0.33 eV (29% of the mean size) in rev-vdW-DF2, 0.49 (43%) in r²SCAN+rVV10, 0.33 (29%) in optB88-vdW and 0.29 (25%) in RPBE. In rev-vdW-DF2, all of them were too strong. RPBE's error is mostly that of NH₃ and two alkanes, which it binds too weakly or not at all. In rev-vdW-DF2, 7 differences between them of over 0.2 eV (0.61 on average) were 25% off, and 100% had the right sign. So rev-vdW-DF2 missed our pass mark (0.2 eV and 25%, with differences under 50% off and 85% right in sign). Trends between faces are barely tested. No measured case had a halogen, a precursor or a large ligand, or was on Mo or a compound.", "That check is of clean faces. Among spectators only two values were checked, water's binding among O on Ru and CO's barrier to burning among O on Rh (with 0.44 of a layer, against the measured 0.5), and the mean absolute error was 0.18 eV (20% of the mean size) in rev-vdW-DF2, 0.33 (37%) in r²SCAN+rVV10, 0.18 (21%) in optB88-vdW and 0.27 (30%) in RPBE. These are too few for a pass.", "A lower arrangement may exist. A fragment that is no step's reactant has seldom had such a start.", "Of 161 random states and tops on covered faces, a search twice as long from another seed found one lower by over 0.1 eV for 29 (18%), by 1.12 eV at most, and only a higher one for 25. It found one for 1 of the 2 that had none.", "In 14 random cases with no spin in the narrower cells, VASP's r²SCAN+rVV10 gave the saddles' heights over their two ends within 0.008 eV of this program's on average (1.0% of their mean size), and 0.04 eV at worst."], "search": "The learned potential PET-MAD relaxed 56 starts, and then 32 changes to the lowest. The starts brought the free molecule down onto the layer or into a hole in it, or took its poses from the clean face, so a lower form may lie behind a barrier. Some were set aside, as a spectator broke up (2 starts); two spectators came within bonding distance (1 start); a spectator rose out of contact with the slab (1 start); it broke up (1 start). Another learned potential relaxed the lowest again. DFT relaxed 5 of the proposed structures.", "reaction": "SiH3Cl(g) → SiH3Cl*", "its_energy_eV": {"covered": {"rev-vdW-DF2": -0.33, "r²SCAN+rVV10": -0.34, "optB88-vdW": -0.44, "RPBE": 0.16, "range": "0.60 eV, 189% of their mean size (0.11 eV without RPBE)", "signs": "differ, but only by RPBE's"}, "clean": {"rev-vdW-DF2": -0.29, "r²SCAN+rVV10": -0.3, "optB88-vdW": -0.36, "RPBE": 0.15}}, "rise_from_the_clean_face_eV": {"rev-vdW-DF2": -0.04, "r²SCAN+rVV10": -0.04, "optB88-vdW": -0.08, "RPBE": 0.01, "range": "0.09 eV, of values near zero (0.04 eV without RPBE)", "signs": "too near zero to tell"}, "in_rev-vdW-DF2": {"bonded": "it lies clear of the slab", "bonded_on_the_clean_face": "no bond to the slab", "bonds_to_the_slab_Å": "none, and the nearest contact is 4.76 Å", "own_bonds_Å": {"Si1–H2": 1.49, "Si1–H3": 1.49, "Si1–H4": 1.48, "Si1–Cl5": 2.08}, "bader_charge_e": -0.03, "bader_charges_e": {"Si1": 2.68, "H2": -0.65, "H3": -0.64, "H4": -0.65, "Cl5": -0.77}, "work_function_eV": {"the_layer_alone": 3.8, "with_it": 4.17}, "wavenumbers_cm-1": "18 25 52 99 105 142 502 671 682 887 906 914 2172 2194 2209", "to_the_nearest_spectators_Å": ["H4–H(l) 2.39", "H3–C(l) 3.06", "Si1–H(l) 3.15"], "structure_Å": "Si1 0.00 0.00 5.41; H2 1.22 -0.84 5.51; H3 0.22 1.19 4.55; H4 -1.17 -0.80 4.97; Cl5 -0.43 0.70 7.33; H(l) -1.73 -3.12 4.99; C(l) 1.01 3.41 2.61; H(l) -2.95 1.10 5.21"}, "notes": ["Some of the clean face's values are from a cell of another width."], "run_times": ["a search for a fragment's layers with the learned potential PET-MAD (288 atoms): 11,921 s on 16 vCPUs (AMD EPYC).", "anneals by molecular dynamics, and relaxations with a learned potential, and not DFT (224 atoms): 62 s on one shared H100.", "relaxations with a learned potential, and not DFT, 2 runs (224 to 229 atoms): 2 s each on one shared H100.", "rev-vdW-DF2 relaxation of a slab in our DFT code, 9 runs (224 to 229 atoms): 483 to 1,041 s each on 16 vCPUs (AMD EPYC, Intel Xeon).", "rev-vdW-DF2 single point on a slab in our DFT code, with a search for lower electronic states, 3 runs (224 to 229 atoms): 102 to 969 s each on 16 vCPUs (AMD EPYC).", "a search for a fragment's poses with the learned potential PET-MAD (149 atoms): 400 s on 16 vCPUs (AMD EPYC).", "a search for a fragment's poses among spectators with the learned potential PET-MAD (229 atoms): 2,131 s on 16 vCPUs (Intel Xeon).", "r²SCAN+rVV10 single point on a slab in our DFT code, with a search for lower electronic states, 2 runs (224 to 229 atoms): 428 to 453 s each on 16 vCPUs (AMD EPYC).", "optB88-vdW single point on a slab in our DFT code, with a search for lower electronic states, 2 runs (224 to 229 atoms): 108 to 136 s each on 16 vCPUs (AMD EPYC).", "RPBE single point on a slab in our DFT code, with a search for lower electronic states, 2 runs (224 to 229 atoms): 76 to 88 s each on 16 vCPUs (AMD EPYC).", "rev-vdW-DF2 force constants of an adsorbate by finite differences in our DFT code (229 atoms): 1,380 s on 16 vCPUs (AMD EPYC)."]}